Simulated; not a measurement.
{"formula": "C12H10BiCl3N2", "space_group": "P-1", "property": "spin–orbit splittings at the band edges", "method": {"name": "r²SCAN with spin–orbit coupling", "program": "dft", "known_error": "In our tests on 11 semiconductors with no atom heavier than tellurium, r²SCAN's split-off energies were typically 5% under the measured ones (in Carrier and Wei, arXiv:cond-mat/0403409), while its gaps are usually too narrow, and its spin splittings have had only one test against measurement (Sakano et al., arXiv:1205.3005)."}, "notes": ["The bands, and so the gap, were made self-consistent with spin–orbit coupling, with no atom moved.", "The crystal has an inversion, which with time reversal keeps every level twofold, so no band's spins are split.", "Coordinates of k are in the reciprocal axes of the conventional cell."], "caution": "The crystal's structure or ground state is in some doubt; see the notes after the results.", "structure": {"cell": {"a": 8.786, "b": 9.181, "c": 9.752, "alpha": 75.25, "beta": 64.61, "gamma": 73.96}, "sites": [["N", "2i", 0.1056, 0.1509, 0.2017], ["N", "2i", 0.2573, 0.2231, 0.7334], ["H", "2i", 0.0508, 0.6669, 0.8769], ["H", "2i", 0.1043, 0.5291, 0.1122], ["H", "2i", 0.1533, 0.396, 0.5976], ["H", "2i", 0.27, 0.983, 0.2851], ["H", "2i", 0.3023, 0.5895, 0.5982], ["H", "2i", 0.327, 0.5934, 0.1438], ["H", "2i", 0.3748, 0.0637, 0.8676], ["H", "2i", 0.4367, 0.1603, 0.2824], ["H", "2i", 0.4639, 0.76, 0.1228], ["H", "2i", 0.4762, 0.6626, 0.6869], ["C", "2i", 0.0592, 0.3007, 0.1555], ["C", "2i", 0.1454, 0.4085, 0.1499], ["C", "2i", 0.2398, 0.1046, 0.2444], ["C", "2i", 0.2391, 0.3668, 0.6583], ["C", "2i", 0.2846, 0.3624, 0.1961], ["C", "2i", 0.3228, 0.4737, 0.6589], ["C", "2i", 0.3318, 0.2051, 0.2434], ["C", "2i", 0.3639, 0.1812, 0.8085], ["C", "2i", 0.3689, 0.4783, 0.1954], ["C", "2i", 0.4318, 0.4327, 0.7392], ["C", "2i", 0.4531, 0.2805, 0.8137], ["C", "2i", 0.4858, 0.4519, 0.2579], ["Bi", "2i", 0.0767, 0.0388, 0.7574], ["Cl", "2i", 0.0584, 0.7609, 0.4166], ["Cl", "2i", 0.1979, 0.8308, 0.9813], ["Cl", "2i", 0.3284, 0.8968, 0.5516]], "relaxed_in": "r²SCAN+rVV10", "starting_structure": "a measured one from the Crystallography Open Database"}, "values": {"r²SCAN_gap_without_the_coupling_eV": 2.46, "r²SCAN_gap_with_the_coupling_eV": 2.44, "valence_top_at": "zone-boundary point k = (0.5, 0, 0.5)", "conduction_bottom_at": "zone-boundary point k = (0, 0, 0.5)", "valence_spin_splitting_meV": 0, "valence_spin_splitting_coefficient_α_eV_Å": 0, "conduction_spin_splitting_meV": 0, "conduction_spin_splitting_coefficient_α_eV_Å": 0}, "ground_state": {"method": "r²SCAN+rVV10", "program": "dft", "energy_above_hull_meV_per_atom": 211, "magnetic_order": "none"}, "notes_on_the_results": {"notes": ["Without the coupling, neither edge is a threefold level that lies clear of the other bands, so no split-off energy is given.", "The remaining notes are on the crystal's structure and ground state.", "Spin–orbit coupling narrows the gap in r²SCAN+rVV10 little, if at all. In our tests on such compounds of Pb, Bi or Po, that gap was typically 20 to 30% narrower than HSE06's, which may itself be too wide."]}, "run_times": {"this_property": ["r²SCAN single point, 2 runs (56 atoms): 13 s (18 k-points) and 30 s (80 k-points) on 16 vCPUs (AMD EPYC).", "r²SCAN single point with band energies, 3 runs (56 atoms, 18 k-points): from 19 s (bands at 45 k-points) to 34 s (bands at 95 k-points) on 16 vCPUs (AMD EPYC), summing to 72 s.", "r²SCAN+SOC single point with band energies (56 atoms, 18 k-points, with a search for the band edges over many further k-points): 50 s on 16 vCPUs (AMD EPYC).", "Together these used 44 vCPU-minutes."]}}